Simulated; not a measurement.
{"formula": "ScFe4Sn", "space_group": "F-43m", "property": "electric field gradients and quadrupole couplings", "method": {"name": "r²SCAN", "program": "dft", "known_error": "In our tests on 74 crystals, none a known magnet or with a U, 83 quadrupole couplings lay typically 10% from the measured ones, but small ones can be far off, and in four salts with nearly degenerate d orbitals Fe's Mössbauer splittings were mostly 1.6 to 3 times too large."}, "notes": ["The gradients are for atoms at rest. Vzz is the tensor's principal value of largest size.", "Spin–orbit coupling is left out, which can move the gradients at and beside Sn. In our tests it moved some heavy elements' by next to nothing, and Bi's in Bi₂Se₃ by over half.", "The gradients are those of the magnetic state, whose order, uneven filling of the orbitals or slight distortion can give a site a gradient or an asymmetry that the structure's symmetry forbids. Where it makes a site's atoms differ, the largest is given.", "The remaining notes are on the crystal's structure and ground state.", "r²SCAN puts the magnetic metals Cr, Fe and Co too low in energy beside many of their compounds, so one that has been made can seem unstable, most of all where that element is among its competing phases.", "r²SCAN can give a metal moments that are too large, or that the real one lacks, and can choose the wrong order."], "values": {"sites": {"Sc": {"Vzz_1e21_V_per_m2": 0.0}, "Fe": {"Vzz_1e21_V_per_m2": -9.2, "asymmetry": 0.0, "Vzz_axis": "along ⟨111⟩"}, "Sn": {"Vzz_1e21_V_per_m2": 0.0}}}, "structure": {"cell": {"a": 7.101}, "sites": [["Sc", "4a", 0, 0, 0], ["Fe", "16e", 0.626, 0.626, 0.626], ["Sn", "4c", 0.25, 0.25, 0.25]], "relaxed_in": "r²SCAN", "starting_structure": "a calculated one from the Alexandria database"}, "ground_state": {"method": "r²SCAN", "program": "dft", "energy_above_hull_meV_per_atom": 120, "magnetic_order": "ferromagnetic"}, "notes_on_the_results": {"notes": ["Among the atoms of Fe, Vzz lies along 4 different directions.", "By Löwdin's projections, Fe's d orbitals hold 6.76 electrons, and dxy + dx²−y² − (dxz + dyz)/2 − dz² is −0.11, with z along the axis of Vzz. These counts move charge from anions to cations, so they compare only between sites with like neighbours, and to about 0.03 electron. A positive imbalance makes Vzz more positive, but uneven p orbitals, which aren't counted, often outweigh it."]}, "run_times": {"this_property": ["r²SCAN single point with electric field gradients, 2 runs (6 atoms, spin-polarised): 57 s (16×16×16 k-mesh) and 58 s (13×13×13 k-mesh) on 4 vCPUs (AMD EPYC).", "r²SCAN single point (6 atoms, 1,024 k-points, spin-polarised): 46 s on 4 vCPUs (Intel Xeon).", "Together these used 11 vCPU-minutes."]}}